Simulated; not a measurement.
{"formula": "LiMoO2(AsO4)", "space_group": "Pna2_1", "property": "Bader charges", "method": {"name": "r²SCAN, with Bader's analysis of the density", "program": "our DFT code", "known_error": "In our tests on over 100 crystals, our DFT code's and VASP's mean charges of an element differed by 0.01 e in the median, and by about 0.3 e at most, in perchlorates, where our DFT code's match a calculation with all the electrons."}, "notes": ["Sites are numbered by element in the order of the structure's list, and are given only where an element's atoms differ by 0.05 e or more.", "A Bader charge is not an oxidation state: in a salt it's usually smaller, and in an alloy it also counts how the atoms share the space.", "Our own script averages the atoms' charges, and gives any maximum of the density on a bond between two like atoms of a non-metal or metalloid to those atoms.", "The remaining notes are on the crystal's structure and ground state.", "The gap in r²SCAN is typically 20 to 30% too narrow, by our tests."], "values": {"mean_charges_e": {"Li": 0.91, "Mo": 2.82, "As": 2.86, "O": -1.1}, "charges_of_unlike_sites_e": {"O1": -1.24, "O2": -1.22, "O3": -1.24, "O4": -1.2, "O5": -0.84, "O6": -0.86}, "mean_basin_volumes_Å3": {"Li": 2.9, "Mo": 9.0, "As": 7.7, "O": 13.9}}, "structure": {"cell": {"a": 9.387, "b": 4.915, "c": 8.906}, "sites": [["Li", "4a", 0.1218, 0.1035, 0], ["Mo", "4a", 0.1617, 0.1093, 0.3539], ["As", "4a", 0.0512, 0.4006, 0.6729], ["O", "4a", 0.0044, 0.7942, 0.3164], ["O", "4a", 0.0145, 0.2383, 0.5075], ["O", "4a", 0.0229, 0.2895, 0.179], ["O", "4a", 0.2334, 0.4438, 0.6798], ["O", "4a", 0.2458, 0.9049, 0.8556], ["O", "4a", 0.2503, 0.9203, 0.4827]], "relaxed_in": "r²SCAN", "starting_structure": "a measured one from the Crystallography Open Database"}, "ground_state": {"method": "r²SCAN", "program": "our DFT code", "energy_above_hull_meV_per_atom": 18, "magnetic_order": "none"}, "run_times": {"this_property": ["Our DFT code, r²SCAN single point with Bader charges (36 atoms, 90 k-points): 31 s on 16 vCPUs (AMD EPYC)."]}}